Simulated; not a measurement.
{"formula": "C28H16N4O2S2", "space_group": "P-1", "property": "relaxed structure and formation energy", "method": {"name": "r²SCAN+rVV10", "program": "dft", "known_error": "On molecular and organic crystals with hydrogen in our tests, none with a Hubbard U, it put 14 formation energies 0.1 eV per atom below their measured enthalpies, and made volumes 5% too small, on average. Its competing phases and elements may have used any of our builds. Put on one zero, their energies agreed within 0.13 meV per atom in nine of ten, but about one magnetic run in fifty ended in another state."}, "notes": ["The hull is built from a list of measured and predicted phases of these elements, in the same method. Most of those were relaxed by a learned potential and then loosely by DFT, which in a few left the potential's cell as it was.", "The formation energy leaves out zero-point energy, which matters with so much hydrogen.", "The cohesive energy is relative to free atoms, and not to free molecules.", "An organic compound can lie far above the hull and still keep, since its bonds change only over high barriers.", "The groups are judged by their atoms' distances, and leave out bonds to metals.", "A label such as C1 counts that element's sites, in the structure's order.", "The formation energy is relative to graphite, H₂ molecules, O₂ molecules, N₂ molecules and orthorhombic S₈.", "Our list of phases has no other structure of this formula, so none was compared."], "caution": "Some of these results are doubtful; see the notes after them.", "values": {"formation_energy_eV_per_atom": 0.066, "energy_above_hull_meV_per_atom": 319, "cohesive_energy_eV_per_atom": 5.4, "band_gap_eV": 0.42, "gap_is_direct": false, "least_direct_gap_eV": 0.44, "density_g_per_cm3": 1.54, "volume_Å3_per_atom": 10.49, "magnetic_order": "none", "covalent_groups_of_non_metals_per_formula_unit": {"C12H4N4": 1, "C16H12O2S2": 1}, "dimensions_of_bonding": 0, "is_polar": false, "nearest_neighbours_Å": {"C–H": 1.08, "C–N": 1.16, "C–O": 1.35, "C–C": 1.36, "C–S": 1.72}, "neighbours": {"C1, C3, C9, C10 and C12": "1 H at 1.08 Å and 2 C at 1.36 to 1.43 Å (C–C–C 118 to 121°)", "C2, C6 and C11": "3 C at 1.40 to 1.43 Å", "C4": "3 H at 1.09 Å and 1 O at 1.43 Å", "C5 and C7": "1 N at 1.16 Å and 1 C at 1.41 Å (N–C–C 177 to 179°)", "C8": "1 O at 1.35 Å and 2 C at 1.39 and 1.41 Å", "C13 and C14": "2 C at 1.39 to 1.43 Å (114 to 121° apart) and 1 S at 1.72 to 1.74 Å", "H1, H2, H3, H4, H5, H6, H7 and H8": "1 C at 1.08 to 1.09 Å", "O": "2 C at 1.35 and 1.43 Å (117° apart)", "N1 and N2": "1 C at 1.16 Å", "S": "2 C at 1.72 and 1.74 Å (91° apart)"}, "lowest_mixture_of_other_formulas": [{"formula": "C", "share_of_atoms": 0.538}, {"formula": "(NH4)2S", "space_group": "Fm-3m", "share_of_atoms": 0.317, "formation_energy_eV_per_atom": -0.377, "structure_is_from": "OQMD"}, {"formula": "(NH4)2SO4", "space_group": "Pna2_1", "share_of_atoms": 0.144, "formation_energy_eV_per_atom": -0.92, "structure_is_from": "the Materials Project"}], "energy_above_that_mixture_meV_per_atom": 319}, "measured": ["Measured at 298 K: a = 7.302 Å, b = 8.693 Å, c = 9.371 Å, α = 89.44°, β = 86.45° and γ = 82.19° (Journal of Materials Chemistry C, 2016; COD 7234867). The relaxed volume is 7.3% smaller. In the measured cell, the relaxed fractional coordinates put every atom but H within 0.09 Å of its measured place, and every H within 0.25 Å. A measured place of H is often rough, above all where it was found with X-rays, which hardly see H and put it too near the atom that it is bonded to.", "Measured: volume 11.31 Å³/atom (298 K, diffraction)."], "structure": {"cell": {"a": 7.054, "b": 8.5, "c": 9.169, "alpha": 89.71, "beta": 88.38, "gamma": 83.01}, "sites": [["C", "2i", 0.0033, 0.1069, 0.3832], ["C", "2i", 0.084, 0.8428, 0.4796], ["C", "2i", 0.0839, 0.9551, 0.3634], ["C", "2i", 0.1162, 0.304, 0.0143], ["C", "2i", 0.1688, 0.5776, 0.577], ["C", "2i", 0.1707, 0.6869, 0.4611], ["C", "2i", 0.2586, 0.632, 0.3276], ["C", "2i", 0.2586, 0.055, 0.9253], ["C", "2i", 0.305, 0.1236, 0.793], ["C", "2i", 0.3082, 0.8918, 0.9505], ["C", "2i", 0.4017, 0.0266, 0.6856], ["C", "2i", 0.4066, 0.7955, 0.8458], ["C", "2i", 0.4546, 0.8634, 0.7129], ["C", "2i", 0.4551, 0.0641, 0.5393], ["H", "2i", 0.0027, 0.1901, 0.2936], ["H", "2i", 0.017, 0.3263, 0.9248], ["H", "2i", 0.0476, 0.3508, 0.1154], ["H", "2i", 0.1501, 0.9195, 0.2589], ["H", "2i", 0.2437, 0.3619, 0.9906], ["H", "2i", 0.2668, 0.2485, 0.7712], ["H", "2i", 0.2706, 0.8416, 0.0544], ["H", "2i", 0.445, 0.6702, 0.8666], ["O", "2i", 0.1653, 0.1376, 0.0367], ["N", "2i", 0.1622, 0.4919, 0.6752], ["N", "2i", 0.3305, 0.5883, 0.2174], ["S", "2i", 0.4273, 0.2349, 0.4362]], "relaxed_in": "r²SCAN+rVV10", "before_relaxation": {"source": "a measured one from the Crystallography Open Database", "space_group": "P-1", "cell": {"a": 7.302, "b": 8.693, "c": 9.371, "alpha": 89.44, "beta": 86.45, "gamma": 82.19}, "sites": [["C", "2i", 0.0068, 0.1029, 0.3834], ["C", "2i", 0.0839, 0.8455, 0.4813], ["C", "2i", 0.0875, 0.9552, 0.3659], ["C", "2i", 0.1206, 0.3019, 0.0137], ["C", "2i", 0.1631, 0.5843, 0.5784], ["C", "2i", 0.167, 0.6937, 0.4633], ["C", "2i", 0.2588, 0.6378, 0.3313], ["C", "2i", 0.2619, 0.0574, 0.9203], ["C", "2i", 0.3048, 0.123, 0.7897], ["C", "2i", 0.312, 0.8982, 0.9454], ["C", "2i", 0.4001, 0.0263, 0.6831], ["C", "2i", 0.4077, 0.8024, 0.8423], ["C", "2i", 0.4532, 0.8672, 0.71], ["C", "2i", 0.4551, 0.0626, 0.5384], ["H", "2i", 0.0095, 0.1724, 0.3074], ["H", "2i", 0.0337, 0.3198, 0.9406], ["H", "2i", 0.0654, 0.3477, 0.1017], ["H", "2i", 0.1462, 0.9238, 0.278], ["H", "2i", 0.2296, 0.348, 0.9857], ["H", "2i", 0.2714, 0.2285, 0.773], ["H", "2i", 0.2797, 0.8567, 0.0338], ["H", "2i", 0.4413, 0.6973, 0.8602], ["O", "2i", 0.1698, 0.1386, 0.0334], ["N", "2i", 0.1561, 0.4978, 0.6696], ["N", "2i", 0.3324, 0.5926, 0.2256], ["S", "2i", 0.4287, 0.2314, 0.4376]]}}, "notes_on_the_results": {"notes": ["DFT reaches this structure both by itself and after a learned potential has taken the relaxation's first steps. No distortion of lower symmetry was looked for, except any that an order of spins or orbitals brings, so the crystal may be unstable against one.", "With a gap as narrow as this crystal's, r²SCAN+rVV10 can put the wrong valley lowest, as it does in Ge.", "Its volume ends 7% smaller than in the measured structure from which it began. The calculation leaves out thermal and zero-point expansion.", "The strongest bonds, judged by their lengths, form separate C₁₆H₁₂O₂S₂ and C₁₂H₄N₄ groups, and the shortest contact between those is H–H at 2.11 Å. Between atoms other than H it is C–S at 3.16 Å.", "No moments survive from a start with parallel spins.", "The band gap is indirect, from Γ to the zone-boundary point k = (0, 0.5, 0.5). The least direct gap lies at the zone-boundary point k = (0, 0.5, 0). Here k is in the reciprocal axes of the conventional cell.", "In r²SCAN+rVV10, a gap as narrow as this crystal's is often half the real one, or less."]}, "run_times": {"relaxation_and_ground_state": ["The learned potential PET-MAD, first guess at the structure, which DFT may not use (52 atoms): 30 s on 4 vCPUs (AMD EPYC).", "r²SCAN+rVV10 single point, 2 runs (52 atoms, spin-polarised): 14 s (3×3×3 k-mesh) and 14 s (24 k-points) on 16 vCPUs (AMD EPYC).", "r²SCAN+rVV10 relaxation, 4 runs (52 atoms): from 8 s (40 k-points, 2 steps) to 52 s (36 k-points, 13 steps) on 16 vCPUs, summing to 1.7 min.", "r²SCAN+rVV10 single point with band energies, 2 runs (52 atoms, 48 k-points): 25 s (bands at 69 k-points) and 33 s (bands at 154 k-points) on 16 vCPUs (AMD EPYC).", "Together these used 53 vCPU-minutes."]}}